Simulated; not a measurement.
{"formula": "PbTi2O5", "space_group": "Pmmn", "property": "large polarons", "method": {"name": "r²SCAN, by Fröhlich's model and Feynman's solution of it, from the band masses, the Born charges and the vibrations at Γ", "program": "dft", "known_error": "In our tests on six simple semiconductors and halides, the electrons' coupling lay within 20% of the value that follows from measurements in five (listed by Devreese, arXiv:cond-mat/0004497) and was half of it in CuCl (whose measured phonon we took from memory), and holes, edges of d or f bands and compounds of Pb, Bi or Po weren't tested."}, "notes": ["Spin–orbit coupling is left out. Where an edge is made of the levels of Pb, other than s levels, it can change that carrier's mass severalfold, and the other values change with the mass.", "Masses are in electron masses, at the polar phonons' energy from each band edge, and α is the Fröhlich coupling. The model leaves out short-range forces, which can trap a carrier whatever its α.", "Here k is in the reciprocal vectors of the cell that is given.", "The remaining notes are on the crystal's structure and ground state.", "The gap in r²SCAN is typically 20 to 30% too narrow, by our tests."], "caution": "Some of these results are doubtful; see the notes after them.", "structure": {"origin_choice": 2, "cell": {"a": 3.744, "b": 11.586, "c": 5.071}, "sites": [["Pb", "2a", 0.25, 0.25, 0.1214], ["Ti", "4e", 0.25, 0.5954, 0.3965], ["O", "2b", 0.25, 0.75, 0.5317], ["O", "4e", 0.25, 0.0744, 0.4881], ["O", "4e", 0.25, 0.6158, 0.0637]], "relaxed_in": "r²SCAN", "starting_structure": "a calculated one, made by putting other elements into a structure from the Materials Project or the Crystallography Open Database and relaxing it with the learned potential PET-OMat"}, "values": {"electron_frohlich_coupling": 4.45, "electron_polaron_binding_meV": 226, "electron_polaron_mass_m_e": null, "hole_frohlich_coupling": 3.97, "hole_polaron_binding_meV": 205, "hole_polaron_mass_m_e": 4.2, "mean_longitudinal_polar_phonon_meV": 48}, "ground_state": {"method": "r²SCAN", "program": "dft", "energy_above_hull_meV_per_atom": 39, "magnetic_order": "none"}, "notes_on_the_results": {"notes": ["ε∞ is 4.84 and ε₀ is 30.5, and 1/ε∞ − 1/ε₀, as a mean over directions, is 0.168. The longitudinal polar modes that screen most lie between 12 and 112 meV. One mean stands for them only roughly.", "Electrons, at Γ: the conductivity mass is 1.5, and α uses ⟨√m⟩² = 2.2. Summed over the polar modes, α is 4.45, and with a mean phonon of 48 meV the length √(ħ/2mω) is 6.1 Å. The polaron is bound by 226 meV, and its mass is 11. With the band's anisotropy, the coupling is taken to add to the polaron's mass as α = 6.11 would in a round band. By direction and band, the masses run from about 0.91 to 60 or more, so one mass stands for them only roughly. The polaron's mass counts as no value, since at so strong a coupling it rises steeply with any error in α, and the carrier may trap itself.", "Holes, at a point near k = (0.35, 0, 0): the conductivity mass is 1.6, and α uses ⟨√m⟩² = 1.6. Summed over the polar modes, α is 3.97, and with a mean phonon of 49 meV the length √(ħ/2mω) is 6.9 Å. The polaron is bound by 205 meV, and its mass is 4.2."]}, "run_times": {"this_property": ["r²SCAN DFPT Γ-point phonons, permittivity and Born charges with their ground state (16 atoms, 72 k-points, further k-points of its own for the field's response): 3.0 min on 4 vCPUs (Intel Xeon Platinum 8375C).", "r²SCAN single point with band energies, 4 runs (16 atoms, 40 k-points): from 9 s (bands at 1 k-point) to 18 s (bands at 56 k-points) on 4 vCPUs (AMD EPYC), summing to 52 s.", "r²SCAN single point with band energies (16 atoms, 40 k-points, bands at 98 k-points): 8 s on 16 vCPUs (AMD EPYC).", "Together these used 18 vCPU-minutes."]}}